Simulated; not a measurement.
{"formula": "Ti3Nb3Pt2", "space_group": "R32", "property": "electric field gradients and quadrupole couplings", "method": {"name": "r²SCAN", "program": "dft", "known_error": "These runs use's own PAW data, which differ from the ground state's."}, "notes": ["The gradients are for atoms at rest. Vzz is the tensor's principal value of largest size. A coupling is the size of eQVzz/h, for the isotope's tabulated quadrupole moment Q (Stone, IAEA, INDC(NDS)-0833, 2021).", "Spin–orbit coupling is left out, which can move the gradients at and beside Pt. In our tests it moved some heavy elements' by next to nothing, and Bi's in Bi₂Se₃ by over half.", "We haven't compared a gradient at Pt with measurement, so the known error doesn't cover it."], "caution": "Some of these results are doubtful; see the notes after them.", "values": {"sites": {"Ti": {"Vzz_1e21_V_per_m2": 1.77, "asymmetry": 0.1, "isotope": "49Ti", "quadrupole_coupling_size_MHz": 10.6, "highest_NQR_line_MHz": 2.27}, "Nb": {"Vzz_1e21_V_per_m2": 12.0, "asymmetry": 0.03, "isotope": "93Nb", "quadrupole_coupling_size_MHz": 92.8, "highest_NQR_line_MHz": 15.5}, "Pt": {"Vzz_1e21_V_per_m2": -1.85, "asymmetry": 0.0, "Vzz_axis": "along c"}}}, "structure": {"cell": {"a": 7.197, "c": 8.837}, "sites": [["Ti", "9d", 0.2465, 0, 0], ["Nb", "9e", 0.7472, 0, 0.5], ["Pt", "6c", 0, 0, 0.2488]], "relaxed_in": "r²SCAN", "starting_structure": "a calculated one from the Open Quantum Materials Database"}, "ground_state": {"method": "r²SCAN", "program": "dft", "energy_above_hull_meV_per_atom": 0, "magnetic_order": "none"}, "notes_on_the_results": {"notes": ["By Löwdin's projections in the DFT code, Pt's d orbitals hold 8.77 electrons, and dxy + dx²−y² − (dxz + dyz)/2 − dz² is −0.01, with z along the axis of Vzz. These counts move charge from anions to cations, so they compare only between sites with like neighbours, and to about 0.03 electron. A positive imbalance makes Vzz more positive, but uneven p orbitals, which aren't counted, often outweigh it.", "The gradient at Pt is what is left of large parts that cancel.", "At Ti and Nb, a coarser mesh of k-points may change the gradient by up to a quarter, or by 0.04 × 10²¹ V/m² where it is small."]}, "run_times": {"this_property": ["r²SCAN single point with electric field gradients (8 atoms, 3,456 k-points): 3.3 min on 4 vCPUs (Intel Xeon).", "r²SCAN single point with electric field gradients on a coarser k-mesh as a check (8 atoms, 1,458 k-points): 66 s on 4 vCPUs (Intel Xeon).", "r²SCAN single point (8 atoms, 686 k-points): 35 s on 4 vCPUs (AMD EPYC).", "Together these used 20 vCPU-minutes."]}}